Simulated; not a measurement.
{"series": "Ions by the loss of X from PdCpX, in the gas", "what_changes": "the ligand X", "about": "These values are gathered from the members' own records, and the series may have further members that aren't given here. A pair of members is compared in the methods that have both. The methods disagree on it if two put it in opposite orders, each by more than any stated margin, and it's otherwise too close to tell if one is within that margin. Signs are counted likewise. A percentage is null where the mean size is within the margin. Agreement between methods doesn't show that they're right.", "quantities": [{"quantity": "the threshold at 0 K of dissociative attachment, with the electron on what is lost, in eV", "methods_and_checks": ["A threshold is the least energy that an electron has to bring for the parts at rest, with no barrier or resonance calculated, and a negative one means that the step gives out energy. Single points in PySCF, in a triple-zeta basis with diffuse functions (quadruple zeta for CCSD(T)), on ωB97X-D3(BJ) structures, with a shared spin–orbit shift and, unless the value is vertical, zero-point energy. A member may never have been made. Each ion has the lowest form that any start reached. Other isomers weren't searched for, and may lie lower. Thresholds of attachment aren't checked against measurements."], "members": [{"member": "e⁻ + PdCp2 → PdCp + Cp⁻ (X = Cp)", "note": "The methods disagree on the spin of PdCp2: the singlet is lower in B2GP-PLYP-D3(BJ), by up to 0.18 eV. The relaxed PdCp2 is taken as the triplet in every method. PdCp keeps 1 imaginary mode, of up to 122i cm⁻¹, which pushing the atoms that way didn't remove.", "ωB97M-V": 0.53, "PBE0-D3(BJ)": 0.76, "r²SCAN-D4": 1.03, "B2GP-PLYP-D3(BJ)": 0.83}, {"member": "e⁻ + PdCp(allyl) → PdCp + allyl⁻ (X = allyl, allyl)", "note": "ωB97M-V is 0.53 eV from CCSD(T) for this value, so the main value is unsure. PdCp keeps 1 imaginary mode, of up to 122i cm⁻¹, which pushing the atoms that way didn't remove.", "ωB97M-V": 2.3, "PBE0-D3(BJ)": 2.53, "r²SCAN-D4": 2.76, "B2GP-PLYP-D3(BJ)": 2.89, "CCSD(T)": 2.83}, {"member": "e⁻ + PdCpH → PdCp + H⁻ (X = H)", "note": "PdCp keeps 1 imaginary mode, of up to 122i cm⁻¹, which pushing the atoms that way didn't remove.", "ωB97M-V": 1.57, "PBE0-D3(BJ)": 1.8, "r²SCAN-D4": 1.95, "B2GP-PLYP-D3(BJ)": 2.05, "CCSD(T)": 1.86}, {"member": "e⁻ + PdCpF → PdCp + F⁻ (X = F)", "note": "The singlet of PdCpF lies too close to its triplet to be sure of its spin. PdCp keeps 1 imaginary mode, of up to 122i cm⁻¹, which pushing the atoms that way didn't remove.", "ωB97M-V": 0.25, "PBE0-D3(BJ)": 0.5, "r²SCAN-D4": 0.86, "B2GP-PLYP-D3(BJ)": 0.35, "CCSD(T)": 0.45}, {"member": "e⁻ + PdCp(NH2) → PdCp + NH2⁻ (X = NH2, amido)", "note": "ωB97M-V is 0.37 eV from CCSD(T) for this value, so the main value is unsure. PdCp keeps 1 imaginary mode, of up to 122i cm⁻¹, which pushing the atoms that way didn't remove.", "ωB97M-V": 1.4, "PBE0-D3(BJ)": 1.7, "r²SCAN-D4": 1.95, "B2GP-PLYP-D3(BJ)": 1.8, "CCSD(T)": 1.77}, {"member": "e⁻ + PdCp(OH) → PdCp + OH⁻ (X = OH, hydroxo)", "note": "The methods disagree on the spin of PdCp(OH): the singlet is lower in B2GP-PLYP-D3(BJ), by up to 0.06 eV. The relaxed PdCp(OH) is taken as the triplet in every method. PdCp keeps 1 imaginary mode, of up to 122i cm⁻¹, which pushing the atoms that way didn't remove.", "ωB97M-V": 0.81, "PBE0-D3(BJ)": 1.12, "r²SCAN-D4": 1.45, "B2GP-PLYP-D3(BJ)": 0.96, "CCSD(T)": 1.01}], "agreement": {"margin": 0.05, "all methods": {"on_each_member's_sign": {"agree": 6, "disagree": 0}, "on_each_pair's_order": {"agree": 14, "disagree": 0, "too_close_to_tell": 1}}, "PBE0-D3(BJ) against ωB97M-V": {"on_each_member's_sign": {"agree": 6, "disagree": 0}, "on_each_pair's_order": {"agree": 15, "disagree": 0}, "mean_difference": 0.258, "mean_absolute_difference_as_percent_of_the_mean_size": 22.6, "mean_absolute_difference_in_changes_between_members_as_percent_of_their_mean_size": 4.5}, "r²SCAN-D4 against ωB97M-V": {"on_each_member's_sign": {"agree": 6, "disagree": 0}, "on_each_pair's_order": {"agree": 14, "disagree": 0, "too_close_to_tell": 1}, "mean_difference": 0.523, "mean_absolute_difference_as_percent_of_the_mean_size": 45.8, "mean_absolute_difference_in_changes_between_members_as_percent_of_their_mean_size": 12.9}, "B2GP-PLYP-D3(BJ) against ωB97M-V": {"on_each_member's_sign": {"agree": 6, "disagree": 0}, "on_each_pair's_order": {"agree": 15, "disagree": 0}, "mean_difference": 0.337, "mean_absolute_difference_as_percent_of_the_mean_size": 29.4, "mean_absolute_difference_in_changes_between_members_as_percent_of_their_mean_size": 25.4}, "CCSD(T) against ωB97M-V": {"on_each_member's_sign": {"agree": 5, "disagree": 0}, "on_each_pair's_order": {"agree": 10, "disagree": 0}, "mean_difference": 0.318, "mean_absolute_difference_as_percent_of_the_mean_size": 25.1, "mean_absolute_difference_in_changes_between_members_as_percent_of_their_mean_size": 17.1}}}, {"quantity": "the threshold at 0 K of dissociative ionisation, in eV", "methods_and_checks": ["A threshold is the least energy that an electron has to bring for the parts at rest, with no barrier or resonance calculated, and a negative one means that the step gives out energy. Single points in PySCF, in a triple-zeta basis with diffuse functions (quadruple zeta for CCSD(T)), on ωB97X-D3(BJ) structures, with a shared spin–orbit shift and, unless the value is vertical, zero-point energy. A member may never have been made. Each ion has the lowest form that any start reached. Other isomers weren't searched for, and may lie lower. The check that follows covers only the members that are marked as within it. On 16 measured thresholds of dissociative ionisation (of halomethanes, three hydrides and three carbonyls), ωB97M-V is off by a mean of 0.25 eV (2.1%), which passes the limit of 3% that was set beforehand, as do its trends."], "members": [{"member": "e⁻ + PdCp2 → PdCp⁺ + Cp + 2 e⁻ (X = Cp)", "note": "The methods disagree on the spin of PdCp2: the singlet is lower in B2GP-PLYP-D3(BJ), by up to 0.18 eV. The relaxed PdCp2 is taken as the triplet in every method.", "ωB97M-V": 9.3, "PBE0-D3(BJ)": 9.32, "r²SCAN-D4": 9.43, "B2GP-PLYP-D3(BJ)": 9.43}, {"member": "e⁻ + PdCp(allyl) → PdCp⁺ + allyl + 2 e⁻ (X = allyl, allyl)", "note": "ωB97M-V is 0.47 eV from CCSD(T) for this value, so the main value is unsure.", "ωB97M-V": 9.77, "PBE0-D3(BJ)": 9.75, "r²SCAN-D4": 9.81, "B2GP-PLYP-D3(BJ)": 10.11, "CCSD(T)": 10.24}, {"member": "e⁻ + PdCpH → PdCp⁺ + H + 2 e⁻ (X = H)", "ωB97M-V": 9.31, "PBE0-D3(BJ)": 9.21, "r²SCAN-D4": 9.34, "B2GP-PLYP-D3(BJ)": 9.31, "CCSD(T)": 9.52}, {"member": "e⁻ + PdCpF → PdCp⁺ + F + 2 e⁻ (X = F)", "note": "The singlet of PdCpF lies too close to its triplet to be sure of its spin.", "ωB97M-V": 10.56, "PBE0-D3(BJ)": 10.55, "r²SCAN-D4": 10.86, "B2GP-PLYP-D3(BJ)": 10.47, "CCSD(T)": 10.73}, {"member": "e⁻ + PdCp(NH2) → PdCp⁺ + NH2 + 2 e⁻ (X = NH2, amido)", "note": "ωB97M-V is 0.37 eV from CCSD(T) for this value, so the main value is unsure.", "ωB97M-V": 9.05, "PBE0-D3(BJ)": 9.06, "r²SCAN-D4": 9.19, "B2GP-PLYP-D3(BJ)": 9.21, "CCSD(T)": 9.42}, {"member": "e⁻ + PdCp(OH) → PdCp⁺ + OH + 2 e⁻ (X = OH, hydroxo)", "note": "The methods disagree on the spin of PdCp(OH): the singlet is lower in B2GP-PLYP-D3(BJ), by up to 0.06 eV. The relaxed PdCp(OH) is taken as the triplet in every method.", "ωB97M-V": 9.49, "PBE0-D3(BJ)": 9.53, "r²SCAN-D4": 9.77, "B2GP-PLYP-D3(BJ)": 9.46, "CCSD(T)": 9.72}], "agreement": {"margin": 0.05, "all methods": {"on_each_member's_sign": {"agree": 6, "disagree": 0}, "on_each_pair's_order": {"agree": 12, "disagree": 0, "too_close_to_tell": 3}}, "PBE0-D3(BJ) against ωB97M-V": {"on_each_member's_sign": {"agree": 6, "disagree": 0}, "on_each_pair's_order": {"agree": 14, "disagree": 0, "too_close_to_tell": 1}, "mean_difference": -0.01, "mean_absolute_difference_as_percent_of_the_mean_size": 0.3, "mean_absolute_difference_in_changes_between_members_as_percent_of_their_mean_size": 9.2}, "r²SCAN-D4 against ωB97M-V": {"on_each_member's_sign": {"agree": 6, "disagree": 0}, "on_each_pair's_order": {"agree": 13, "disagree": 0, "too_close_to_tell": 2}, "mean_difference": 0.153, "mean_absolute_difference_as_percent_of_the_mean_size": 1.6, "mean_absolute_difference_in_changes_between_members_as_percent_of_their_mean_size": 22.8}, "B2GP-PLYP-D3(BJ) against ωB97M-V": {"on_each_member's_sign": {"agree": 6, "disagree": 0}, "on_each_pair's_order": {"agree": 13, "disagree": 0, "too_close_to_tell": 2}, "mean_difference": 0.085, "mean_absolute_difference_as_percent_of_the_mean_size": 1.3, "mean_absolute_difference_in_changes_between_members_as_percent_of_their_mean_size": 31.2}, "CCSD(T) against ωB97M-V": {"on_each_member's_sign": {"agree": 5, "disagree": 0}, "on_each_pair's_order": {"agree": 10, "disagree": 0}, "mean_difference": 0.29, "mean_absolute_difference_as_percent_of_the_mean_size": 3.0, "mean_absolute_difference_in_changes_between_members_as_percent_of_their_mean_size": 21.8}}}, {"quantity": "the threshold at 0 K of dissociative attachment, with the electron on what remains, in eV", "methods_and_checks": ["A threshold is the least energy that an electron has to bring for the parts at rest, with no barrier or resonance calculated, and a negative one means that the step gives out energy. Single points in PySCF, in a triple-zeta basis with diffuse functions (quadruple zeta for CCSD(T)), on ωB97X-D3(BJ) structures, with a shared spin–orbit shift and, unless the value is vertical, zero-point energy. A member may never have been made. Each ion has the lowest form that any start reached. Other isomers weren't searched for, and may lie lower. Thresholds of attachment aren't checked against measurements."], "members": [{"member": "e⁻ + PdCp2 → PdCp⁻ (rearranged) + Cp (X = Cp)", "note": "PdCp⁻ has 2 stretched or broken Pd–C bonds (3.37 Å). So this value isn't comparable with an intact ion's. The methods disagree on the spin of PdCp2: the singlet is lower in B2GP-PLYP-D3(BJ), by up to 0.18 eV. The relaxed PdCp2 is taken as the triplet in every method.", "ωB97M-V": 1.11, "PBE0-D3(BJ)": 1.2, "r²SCAN-D4": 1.35, "B2GP-PLYP-D3(BJ)": 1.15}, {"member": "e⁻ + PdCp(allyl) → PdCp⁻ (rearranged) + allyl (X = allyl, allyl)", "note": "PdCp⁻ has 2 stretched or broken Pd–C bonds (3.37 Å). So this value isn't comparable with an intact ion's. ωB97M-V is 0.36 eV from CCSD(T) for this value, so the main value is unsure.", "ωB97M-V": 1.58, "PBE0-D3(BJ)": 1.64, "r²SCAN-D4": 1.74, "B2GP-PLYP-D3(BJ)": 1.84, "CCSD(T)": 1.93}, {"member": "e⁻ + PdCpH → PdCp⁻ (rearranged) + H (X = H)", "note": "PdCp⁻ has 2 stretched or broken Pd–C bonds (3.37 Å). So this value isn't comparable with an intact ion's.", "ωB97M-V": 1.12, "PBE0-D3(BJ)": 1.09, "r²SCAN-D4": 1.27, "B2GP-PLYP-D3(BJ)": 1.04, "CCSD(T)": 1.21}, {"member": "e⁻ + PdCpF → PdCp⁻ (rearranged) + F (X = F)", "note": "PdCp⁻ has 2 stretched or broken Pd–C bonds (3.37 Å). So this value isn't comparable with an intact ion's. The singlet of PdCpF lies too close to its triplet to be sure of its spin.", "ωB97M-V": 2.37, "PBE0-D3(BJ)": 2.43, "r²SCAN-D4": 2.78, "B2GP-PLYP-D3(BJ)": 2.19, "CCSD(T)": 2.43}, {"member": "e⁻ + PdCp(NH2) → PdCp⁻ (rearranged) + NH2 (X = NH2, amido)", "note": "PdCp⁻ has 2 stretched or broken Pd–C bonds (3.37 Å). So this value isn't comparable with an intact ion's.", "ωB97M-V": 0.86, "PBE0-D3(BJ)": 0.94, "r²SCAN-D4": 1.12, "B2GP-PLYP-D3(BJ)": 0.93, "CCSD(T)": 1.12}, {"member": "e⁻ + PdCp(OH) → PdCp⁻ (rearranged) + OH (X = OH, hydroxo)", "note": "PdCp⁻ has 2 stretched or broken Pd–C bonds (3.37 Å). So this value isn't comparable with an intact ion's. The methods disagree on the spin of PdCp(OH): the singlet is lower in B2GP-PLYP-D3(BJ), by up to 0.06 eV. The relaxed PdCp(OH) is taken as the triplet in every method.", "ωB97M-V": 1.3, "PBE0-D3(BJ)": 1.41, "r²SCAN-D4": 1.7, "B2GP-PLYP-D3(BJ)": 1.18, "CCSD(T)": 1.41}], "agreement": {"margin": 0.05, "all methods": {"on_each_member's_sign": {"agree": 6, "disagree": 0}, "on_each_pair's_order": {"agree": 12, "disagree": 0, "too_close_to_tell": 3}}, "PBE0-D3(BJ) against ωB97M-V": {"on_each_member's_sign": {"agree": 6, "disagree": 0}, "on_each_pair's_order": {"agree": 14, "disagree": 0, "too_close_to_tell": 1}, "mean_difference": 0.0617, "mean_absolute_difference_as_percent_of_the_mean_size": 5.2, "mean_absolute_difference_in_changes_between_members_as_percent_of_their_mean_size": 8.9}, "r²SCAN-D4 against ωB97M-V": {"on_each_member's_sign": {"agree": 6, "disagree": 0}, "on_each_pair's_order": {"agree": 13, "disagree": 0, "too_close_to_tell": 2}, "mean_difference": 0.27, "mean_absolute_difference_as_percent_of_the_mean_size": 19.4, "mean_absolute_difference_in_changes_between_members_as_percent_of_their_mean_size": 22.3}, "B2GP-PLYP-D3(BJ) against ωB97M-V": {"on_each_member's_sign": {"agree": 6, "disagree": 0}, "on_each_pair's_order": {"agree": 13, "disagree": 0, "too_close_to_tell": 2}, "mean_difference": -0.00167, "mean_absolute_difference_as_percent_of_the_mean_size": 9.0, "mean_absolute_difference_in_changes_between_members_as_percent_of_their_mean_size": 31.6}, "CCSD(T) against ωB97M-V": {"on_each_member's_sign": {"agree": 5, "disagree": 0}, "on_each_pair's_order": {"agree": 10, "disagree": 0}, "mean_difference": 0.174, "mean_absolute_difference_as_percent_of_the_mean_size": 12.0, "mean_absolute_difference_in_changes_between_members_as_percent_of_their_mean_size": 21.6}}}]}